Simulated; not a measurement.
{"material": "amorphous Be₀.₉Ti₀.₁O₁.₁ on Ge", "family": "amorphous insulators on silicon, germanium and other cubic channels", "design": {"channel": "Ge", "host": "Be", "guest": "Ti", "share": 0.1, "nitrogen": 0}, "what": "one periodic stack of amorphous Be₀.₉Ti₀.₁O₁.₁ and Ge(001), with two interfaces", "formula": "Be75Ti8Ge88O107", "method": "A stack is periodic, with two abrupt interfaces on Ge(001), and has no native oxide, interlayer, hydrogen or fixed charge. The insulator has just enough extra anions to take the electrons of the faces' cut bonds. The insulator was melted and quenched between the faces by the learned potential PET-MAD, with every mass set to 25 u, under restraints that keep the channel whole, its back bonds free of anions, the anions apart and the film unpolarised. Then r²SCAN relaxed it for up to about eight steps at one k-point, with the channel's inner planes held, and lined up the two sides by the potentials at their atoms. The insulator's edges are medians over 6 cells of the glass alone, which PET-MAD quenched and r²SCAN relaxed. They are from PBE0 with 1/ε∞ of exact exchange, in one snapshot of PET-MAD's zero-point and 300 K vibrations. The channel's edges are HSE06's at r²SCAN's lattice, with the valence edge raised as spin–orbit coupling raises r²SCAN's. The code is our DFT code, but for the channel's lattice and spin–orbit shift and the glass's ε∞, which are VASP's.", "check_against_measurements": {"summary": "This method failed its check, against internal photoemission from one group on 12 channels and photoemission from seven groups on silicon. Between channels, a change in the insulator's conduction edge over the channel's valence edge was 0.68 eV off (root mean square), where 0.5 was allowed and predicting no change gives 0.70. A change of insulator was 0.69 eV off for electrons, against 0.64, and 0.87 for holes, against 0.92. Without silica, both were about twice as far off as predicting no change. Against internal photoemission, the conduction edges of insulators other than silica lay 0.5 eV too low on silicon, on average, and 0.5 eV too high on germanium. Barriers for holes were 0.7 eV too high on average, and Al₂O₃'s and HfO₂'s on silicon 0.9 to 2.3 eV too high. Nine of the alloy channels weren't compared, SiGe among them. The channel's gap, which the barrier for electrons subtracts, is unchecked, as are the density, the permittivity and the bonds.", "properties": {}}, "caveats": ["The potential feels no long-range field, and it sets where the ions near the interface end up, and so the interface's dipole. Melting eight pairs again in r²SCAN moved their mean barriers by up to 0.7 eV, and the standard errors leave that out.", "A stack has a gap if r²SCAN gives it over 0.3 eV at its one k-point. The others are averaged in, and the mean is unsound if they are the majority.", "By our own rule, a cell is partly crystallised if its cations' strongest Bragg peak is over half a perfect crystal's. Glassy ones have 0.15 to 0.4 of it, and some lie between.", "The hybrid's gaps of these glasses can miss those of real films by about 2 eV either way. Silica's is 9.9 eV against a measured 8.9 (Afanas'ev and Stesmans, 2000)."], "this_stack": {"electron_barrier_ev": 2.485, "hole_barrier_ev": 3.577, "r2scan_gap_at_one_k_point_ev": 0.43}, "mean_of_all_stacks": {"electron_barrier_ev": 2.776, "hole_barrier_ev": 3.285, "percent_with_a_gap": 80.0}, "partly_crystallised": false, "strongest_bragg_peak_of_the_cations": 0.194, "mean_atom_of_the_channel_faces": {"bonds_to_insulator_anions": 2.062, "bonds_to_insulator_cations": 0.0, "bonds_along_the_face": 0.0, "share_with_under_four_bonds": 0.0}, "largest_force_left_ev_angstrom": 0.29, "quench_ps": 14.4, "structure_from_learned_potential": {"lattice_angstrom": [[11.361, 0.0, 0.0], [0.0, 11.361, 0.0], [0.0, 0.0, 30.523]], "sites_fractional": [["Ge", 0.0298, 0.0128, 0.4719], ["Ge", 0.247, 0.2263, 0.4696], ["Ge", 0.9857, 0.5068, 0.4686], ["Ge", 0.2745, 0.7622, 0.4632], ["Ge", 0.4801, 0.9808, 0.4752], ["Ge", 0.775, 0.2751, 0.463], ["Ge", 0.4942, 0.5155, 0.465], ["Ge", 0.7292, 0.734, 0.4575], ["Ge", 0.1285, 0.3773, 0.4255], ["Ge", 0.3803, 0.1177, 0.4216], ["Ge", 0.1262, 0.873, 0.4211], ["Ge", 0.3746, 0.6282, 0.4139], ["Ge", 0.6228, 0.3793, 0.421], ["Ge", 0.887, 0.126, 0.4224], ["Ge", 0.6197, 0.8865, 0.4204], ["Ge", 0.8702, 0.6191, 0.4154], ["Ge", 0.0067, 0.2535, 0.3748], ["Ge", 0.2505, 0.9988, 0.3737], ["Ge", 0.0003, 0.7501, 0.3737], ["Ge", 0.2475, 0.4965, 0.3736], ["Ge", 0.501, 0.2481, 0.375], ["Ge", 0.7545, 0.0043, 0.375], ["Ge", 0.5036, 0.7558, 0.3717], ["Ge", 0.7448, 0.4967, 0.371], ["Ge", 0.125, 0.125, 0.3257], ["Ge", 0.375, 0.375, 0.3257], ["Ge", 0.125, 0.625, 0.3257], ["Ge", 0.375, 0.875, 0.3257], ["Ge", 0.625, 0.125, 0.3257], ["Ge", 0.875, 0.375, 0.3257], ["Ge", 0.625, 0.625, 0.3257], ["Ge", 0.875, 0.875, 0.3257], ["Ge", 0.0, 0.0, 0.2792], ["Ge", 0.25, 0.25, 0.2792], ["Ge", 0.0, 0.5, 0.2792], ["Ge", 0.25, 0.75, 0.2792], ["Ge", 0.5, 0.0, 0.2792], ["Ge", 0.75, 0.25, 0.2792], ["Ge", 0.5, 0.5, 0.2792], ["Ge", 0.75, 0.75, 0.2792], ["Ge", 0.125, 0.375, 0.2326], ["Ge", 0.375, 0.125, 0.2326], ["Ge", 0.125, 0.875, 0.2326], ["Ge", 0.375, 0.625, 0.2326], ["Ge", 0.625, 0.375, 0.2326], ["Ge", 0.875, 0.125, 0.2326], ["Ge", 0.625, 0.875, 0.2326], ["Ge", 0.875, 0.625, 0.2326], ["Ge", 0.0, 0.25, 0.1861], ["Ge", 0.25, 0.0, 0.1861], ["Ge", 0.0, 0.75, 0.1861], ["Ge", 0.25, 0.5, 0.1861], ["Ge", 0.5, 0.25, 0.1861], ["Ge", 0.75, 0.0, 0.1861], ["Ge", 0.5, 0.75, 0.1861], ["Ge", 0.75, 0.5, 0.1861], ["Ge", 0.125, 0.125, 0.1396], ["Ge", 0.375, 0.375, 0.1396], ["Ge", 0.125, 0.625, 0.1396], ["Ge", 0.375, 0.875, 0.1396], ["Ge", 0.625, 0.125, 0.1396], ["Ge", 0.875, 0.375, 0.1396], ["Ge", 0.625, 0.625, 0.1396], ["Ge", 0.875, 0.875, 0.1396], ["Ge", 0.9989, 0.9994, 0.0942], ["Ge", 0.2625, 0.2411, 0.0923], ["Ge", 0.9988, 0.5003, 0.0949], ["Ge", 0.2547, 0.7522, 0.0916], ["Ge", 0.5057, 0.996, 0.0873], ["Ge", 0.7481, 0.2538, 0.0944], ["Ge", 0.4995, 0.5036, 0.0938], ["Ge", 0.7561, 0.7485, 0.0904], ["Ge", 0.1349, 0.3792, 0.0553], ["Ge", 0.3804, 0.1207, 0.0365], ["Ge", 0.1286, 0.8827, 0.0472], ["Ge", 0.3819, 0.6268, 0.045], ["Ge", 0.6318, 0.3858, 0.0489], ["Ge", 0.8722, 0.1268, 0.0513], ["Ge", 0.6398, 0.8711, 0.0397], ["Ge", 0.8835, 0.6196, 0.0447], ["Ge", 0.0202, 0.2425, 0.0142], ["Ge", 0.207, 0.0212, 0.988], ["Ge", 0.0355, 0.7288, 0.0045], ["Ge", 0.2377, 0.507, 0.0031], ["Ge", 0.4884, 0.2909, 0.002], ["Ge", 0.7569, 0.0223, 0.9962], ["Ge", 0.5282, 0.7229, 0.9959], ["Ge", 0.7422, 0.5143, 0.9962], ["O", 0.1438, 0.6989, 0.7827], ["Be", 0.6997, 0.7338, 0.8055], ["Ti", 0.2552, 0.9697, 0.686], ["Ti", 0.6637, 0.5533, 0.6714], ["O", 0.4027, 0.3916, 0.8961], ["O", 0.4074, 0.9683, 0.675], ["Be", 0.3961, 0.3591, 0.542], ["Be", 0.089, 0.5818, 0.8093], ["O", 0.0911, 0.7617, 0.5754], ["O", 0.6103, 0.1311, 0.8052], ["Be", 0.2611, 0.2023, 0.5802], ["O", 0.568, 0.5367, 0.6205], ["O", 0.1982, 0.5364, 0.5614], ["Be", 0.9536, 0.3161, 0.5301], ["O", 0.0035, 0.7987, 0.6795], ["O", 0.7857, 0.2406, 0.9221], ["O", 0.266, 0.3397, 0.5931], ["O", 0.6443, 0.1048, 0.9722], ["Be", 0.3479, 0.9858, 0.8774], ["Be", 0.5041, 0.1537, 0.8392], ["O", 0.1971, 0.8661, 0.644], ["Be", 0.109, 0.598, 0.7356], ["Ti", 0.6404, 0.4159, 0.5853], ["Be", 0.799, 0.9253, 0.6036], ["O", 0.3116, 0.865, 0.8972], ["O", 0.4651, 0.7729, 0.9488], ["O", 0.2414, 0.3028, 0.7651], ["O", 0.8307, 0.0391, 0.7986], ["O", 0.0146, 0.5428, 0.9379], ["Be", 0.9441, 0.2472, 0.8589], ["O", 0.1981, 0.4419, 0.9452], ["O", 0.3898, 0.8537, 0.4824], ["O", 0.3821, 0.2227, 0.8278], ["Be", 0.7099, 0.9461, 0.693], ["Be", 0.5366, 0.3478, 0.902], ["Be", 0.6306, 0.6219, 0.5298], ["O", 0.9482, 0.8955, 0.889], ["Be", 0.9354, 0.673, 0.6812], ["O", 0.1947, 0.652, 0.6982], ["O", 0.6692, 0.4195, 0.7074], ["Be", 0.327, 0.3956, 0.9373], ["Be", 0.0975, 0.3399, 0.7711], ["O", 0.798, 0.8755, 0.7248], ["Be", 0.7084, 0.2953, 0.8723], ["O", 0.0111, 0.3164, 0.8133], ["Be", 0.581, 0.9894, 0.5752], ["Be", 0.0848, 0.3778, 0.8563], ["O", 0.2021, 0.351, 0.6772], ["Be", 0.9882, 0.7514, 0.6162], ["O", 0.5329, 0.5883, 0.7046], ["O", 0.3686, 0.7734, 0.793], ["Be", 0.6176, 0.5386, 0.8572], ["Be", 0.9098, 0.0649, 0.656], ["O", 0.6128, 0.7351, 0.5545], ["Ti", 0.3546, 0.6124, 0.6904], ["O", 0.8934, 0.3784, 0.4892], ["O", 0.7231, 0.6119, 0.8364], ["Be", 0.8506, 0.6703, 0.8447], ["O", 0.5678, 0.3117, 0.9529], ["Be", 0.4821, 0.8559, 0.6477], ["Be", 0.1233, 0.639, 0.54], ["O", 0.9195, 0.1869, 0.539], ["O", 0.3154, 0.2665, 0.5181], ["O", 0.8032, 0.4717, 0.9445], ["Be", 0.7099, 0.8231, 0.5428], ["Be", 0.0221, 0.2003, 0.5777], ["O", 0.2257, 0.0653, 0.8687], ["O", 0.6566, 0.0639, 0.7205], ["O", 0.4204, 0.7241, 0.6543], ["O", 0.4988, 0.0185, 0.5299], ["Be", 0.6899, 0.1084, 0.6386], ["Be", 0.4909, 0.1855, 0.5896], ["O", 0.1655, 0.6505, 0.9849], ["O", 0.9525, 0.6447, 0.8081], ["O", 0.9792, 0.8704, 0.7656], ["Be", 0.7578, 0.7431, 0.7215], ["O", 0.112, 0.5217, 0.8561], ["O", 0.4771, 0.893, 0.5951], ["O", 0.5061, 0.3198, 0.5731], ["O", 0.7761, 0.4628, 0.6286], ["Be", 0.2091, 0.2587, 0.7161], ["O", 0.3155, 0.6233, 0.9014], ["O", 0.963, 0.8035, 0.9611], ["O", 0.8341, 0.4581, 0.7768], ["O", 0.012, 0.5983, 0.5119], ["O", 0.9684, 0.1187, 0.8812], ["Be", 0.5144, 0.9586, 0.7071], ["Be", 0.2773, 0.3965, 0.6389], ["O", 0.3276, 0.4659, 0.8241], ["O", 0.5962, 0.8763, 0.6795], ["O", 0.9685, 0.3356, 0.9728], ["Be", 0.3261, 0.3553, 0.853], ["O", 0.6084, 0.6301, 0.4784], ["O", 0.5925, 0.2063, 0.8841], ["O", 0.7078, 0.9384, 0.5681], ["O", 0.1982, 0.1173, 0.7051], ["Be", 0.3678, 0.2659, 0.7787], ["O", 0.9645, 0.3984, 0.6577], ["Be", 0.8764, 0.3378, 0.7989], ["Be", 0.9092, 0.5089, 0.635], ["Be", 0.5998, 0.0645, 0.8842], ["O", 0.4148, 0.4844, 0.5146], ["O", 0.8789, 0.6714, 0.8934], ["O", 0.1092, 0.749, 0.8992], ["O", 0.3592, 0.5151, 0.7427], ["O", 0.9609, 0.6271, 0.6329], ["Be", 0.0614, 0.1311, 0.7128], ["O", 0.6347, 0.6166, 0.9785], ["Be", 0.1559, 0.0277, 0.5458], ["O", 0.051, 0.2681, 0.7256], ["O", 0.9464, 0.1719, 0.6257], ["Ti", 0.839, 0.9591, 0.8516], ["O", 0.1265, 0.1551, 0.9863], ["Be", 0.9676, 0.7659, 0.908], ["O", 0.6374, 0.4151, 0.8773], ["Be", 0.2689, 0.4588, 0.7773], ["Be", 0.0506, 0.4078, 0.9387], ["O", 0.1177, 0.9708, 0.9337], ["O", 0.5932, 0.1064, 0.6059], ["O", 0.1413, 0.1368, 0.575], ["O", 0.3686, 0.3871, 0.986], ["O", 0.1274, 0.4868, 0.7698], ["Be", 0.8897, 0.5638, 0.9219], ["O", 0.2002, 0.3002, 0.8635], ["Be", 0.0683, 0.3515, 0.6839], ["O", 0.7412, 0.2143, 0.6686], ["Ti", 0.5152, 0.4437, 0.7416], ["O", 0.5752, 0.7804, 0.8017], ["Be", 0.7491, 0.1657, 0.8005], ["Be", 0.3736, 0.7489, 0.9142], ["O", 0.801, 0.823, 0.8224], ["O", 0.907, 0.8508, 0.5948], ["Be", 0.4881, 0.7689, 0.5706], ["Be", 0.8903, 0.5881, 0.7639], ["Be", 0.8722, 0.344, 0.9338], ["Be", 0.2577, 0.1854, 0.8502], ["Be", 0.1958, 0.846, 0.5924], ["O", 0.7552, 0.662, 0.762], ["O", 0.2217, 0.8616, 0.7276], ["O", 0.4973, 0.6047, 0.8514], ["O", 0.7841, 0.0034, 0.6468], ["Be", 0.1442, 0.7811, 0.6846], ["O", 0.9748, 0.0343, 0.6982], ["Ti", 0.8448, 0.297, 0.6355], ["Be", 0.8488, 0.9119, 0.7731], ["Be", 0.0183, 0.7536, 0.7839], ["O", 0.0331, 0.9548, 0.5263], ["Be", 0.848, 0.1139, 0.9144], ["Be", 0.0993, 0.0655, 0.8917], ["O", 0.7032, 0.2072, 0.5058], ["Be", 0.9565, 0.8954, 0.7137], ["O", 0.4738, 0.0316, 0.8678], ["O", 0.0398, 0.3485, 0.5657], ["O", 0.486, 0.9687, 0.757], ["Be", 0.7858, 0.1996, 0.5449], ["Be", 0.377, 0.9916, 0.573], ["O", 0.7544, 0.2828, 0.5846], ["O", 0.4645, 0.295, 0.7457], ["Be", 0.3161, 0.5942, 0.5418], ["O", 0.3707, 0.1246, 0.59], ["Be", 0.9705, 0.9331, 0.9401], ["Be", 0.1609, 0.4118, 0.5712], ["Be", 0.2492, 0.779, 0.7696], ["O", 0.6736, 0.4974, 0.5399], ["Be", 0.5841, 0.0586, 0.7647], ["Be", 0.9949, 0.8521, 0.5565], ["O", 0.7718, 0.2505, 0.7571], ["Be", 0.436, 0.6055, 0.6171], ["O", 0.2377, 0.6805, 0.509], ["O", 0.7333, 0.0268, 0.8877], ["Ti", 0.1518, 0.5966, 0.9067], ["O", 0.2524, 0.937, 0.5617], ["Be", 0.7329, 0.3834, 0.7516], ["Be", 0.1813, 0.8618, 0.9072], ["Be", 0.3834, 0.5386, 0.864], ["O", 0.7744, 0.67, 0.6794], ["O", 0.9816, 0.3519, 0.8943], ["O", 0.3522, 0.5109, 0.6446], ["O", 0.8089, 0.2627, 0.8372], ["O", 0.4029, 0.6628, 0.5727], ["Be", 0.4732, 0.7019, 0.8178], ["O", 0.7922, 0.7896, 0.5049], ["O", 0.9734, 0.6071, 0.7245], ["Be", 0.7251, 0.1803, 0.7178], ["O", 0.8766, 0.029, 0.9561], ["Be", 0.6561, 0.2104, 0.9399], ["Be", 0.7237, 0.5447, 0.7912], ["O", 0.1562, 0.1023, 0.4882], ["O", 0.6177, 0.457, 0.7859], ["Be", 0.4766, 0.855, 0.7822]]}, "structure_after_r2scan": {"lattice_angstrom": [[11.361, 0.0, 0.0], [0.0, 11.361, 0.0], [0.0, 0.0, 30.523]], "sites_fractional": [["Ge", 0.0295, 0.0164, 0.4705], ["Ge", 0.2441, 0.2287, 0.4661], ["Ge", 0.9826, 0.4973, 0.4657], ["Ge", 0.2737, 0.7613, 0.4619], ["Ge", 0.4803, 0.9761, 0.4724], ["Ge", 0.7702, 0.2718, 0.4609], ["Ge", 0.4986, 0.5156, 0.4596], ["Ge", 0.7325, 0.7304, 0.4567], ["Ge", 0.1282, 0.3769, 0.4239], ["Ge", 0.3782, 0.1157, 0.4211], ["Ge", 0.1245, 0.873, 0.4213], ["Ge", 0.3737, 0.63, 0.4123], ["Ge", 0.6227, 0.3761, 0.4184], ["Ge", 0.8837, 0.1246, 0.4216], ["Ge", 0.6211, 0.8814, 0.42], ["Ge", 0.871, 0.6163, 0.4147], ["Ge", 0.0055, 0.2525, 0.3738], ["Ge", 0.2492, 0.9974, 0.3728], ["Ge", 0.0002, 0.7494, 0.3728], ["Ge", 0.2471, 0.4967, 0.3721], ["Ge", 0.4986, 0.2451, 0.3733], ["Ge", 0.7528, 0.0019, 0.3739], ["Ge", 0.5043, 0.7552, 0.3705], ["Ge", 0.7444, 0.4965, 0.3697], ["Ge", 0.125, 0.125, 0.3257], ["Ge", 0.375, 0.375, 0.3257], ["Ge", 0.125, 0.625, 0.3257], ["Ge", 0.375, 0.875, 0.3257], ["Ge", 0.625, 0.125, 0.3257], ["Ge", 0.875, 0.375, 0.3257], ["Ge", 0.625, 0.625, 0.3257], ["Ge", 0.875, 0.875, 0.3257], ["Ge", 0.0, 0.0, 0.2792], ["Ge", 0.25, 0.25, 0.2792], ["Ge", 0.0, 0.5, 0.2792], ["Ge", 0.25, 0.75, 0.2792], ["Ge", 0.5, 0.0, 0.2792], ["Ge", 0.75, 0.25, 0.2792], ["Ge", 0.5, 0.5, 0.2792], ["Ge", 0.75, 0.75, 0.2792], ["Ge", 0.125, 0.375, 0.2326], ["Ge", 0.375, 0.125, 0.2326], ["Ge", 0.125, 0.875, 0.2326], ["Ge", 0.375, 0.625, 0.2326], ["Ge", 0.625, 0.375, 0.2326], ["Ge", 0.875, 0.125, 0.2326], ["Ge", 0.625, 0.875, 0.2326], ["Ge", 0.875, 0.625, 0.2326], ["Ge", 0.0, 0.25, 0.1861], ["Ge", 0.25, 0.0, 0.1861], ["Ge", 0.0, 0.75, 0.1861], ["Ge", 0.25, 0.5, 0.1861], ["Ge", 0.5, 0.25, 0.1861], ["Ge", 0.75, 0.0, 0.1861], ["Ge", 0.5, 0.75, 0.1861], ["Ge", 0.75, 0.5, 0.1861], ["Ge", 0.125, 0.125, 0.1396], ["Ge", 0.375, 0.375, 0.1396], ["Ge", 0.125, 0.625, 0.1396], ["Ge", 0.375, 0.875, 0.1396], ["Ge", 0.625, 0.125, 0.1396], ["Ge", 0.875, 0.375, 0.1396], ["Ge", 0.625, 0.625, 0.1396], ["Ge", 0.875, 0.875, 0.1396], ["Ge", 0.995, 0.0023, 0.0943], ["Ge", 0.2575, 0.2434, 0.0919], ["Ge", 0.9947, 0.5029, 0.0956], ["Ge", 0.2513, 0.7541, 0.0916], ["Ge", 0.5009, 0.9981, 0.0871], ["Ge", 0.744, 0.256, 0.0951], ["Ge", 0.4957, 0.5057, 0.0938], ["Ge", 0.7521, 0.75, 0.0905], ["Ge", 0.1266, 0.3803, 0.0551], ["Ge", 0.3705, 0.12, 0.0353], ["Ge", 0.1137, 0.8739, 0.0471], ["Ge", 0.3723, 0.6252, 0.0446], ["Ge", 0.6218, 0.382, 0.0484], ["Ge", 0.8638, 0.1273, 0.0514], ["Ge", 0.6294, 0.8686, 0.0394], ["Ge", 0.873, 0.6152, 0.0446], ["Ge", 0.008, 0.2468, 0.0148], ["Ge", 0.1828, 0.0201, 0.9913], ["Ge", 0.0201, 0.7232, 0.0027], ["Ge", 0.225, 0.5083, 0.0029], ["Ge", 0.4731, 0.2925, 0.0019], ["Ge", 0.7426, 0.0228, 0.9982], ["Ge", 0.5151, 0.7218, 0.996], ["Ge", 0.7268, 0.5135, 0.9967], ["O", 0.1242, 0.7035, 0.7907], ["Be", 0.6793, 0.7164, 0.8027], ["Ti", 0.2355, 0.9585, 0.6881], ["Ti", 0.647, 0.5444, 0.6712], ["O", 0.3843, 0.3843, 0.8966], ["O", 0.3862, 0.9597, 0.6731], ["Be", 0.409, 0.3549, 0.532], ["Be", 0.0713, 0.5812, 0.8092], ["O", 0.0801, 0.7458, 0.572], ["O", 0.5822, 0.1245, 0.8046], ["Be", 0.246, 0.19, 0.5857], ["O", 0.5523, 0.5277, 0.62], ["O", 0.1966, 0.5195, 0.5557], ["Be", 0.9487, 0.3048, 0.5271], ["O", 0.9835, 0.7896, 0.6882], ["O", 0.7744, 0.2365, 0.9248], ["O", 0.2449, 0.3231, 0.5978], ["O", 0.6295, 0.1025, 0.9739], ["Be", 0.3205, 0.9825, 0.8786], ["Be", 0.4807, 0.1455, 0.8396], ["O", 0.1731, 0.8522, 0.647], ["Be", 0.0837, 0.5724, 0.7301], ["Ti", 0.6302, 0.4115, 0.5844], ["Be", 0.7903, 0.9116, 0.6041], ["O", 0.2899, 0.8622, 0.8996], ["O", 0.449, 0.7666, 0.9485], ["O", 0.2207, 0.2955, 0.7667], ["O", 0.7946, 0.0242, 0.8043], ["O", 0.9967, 0.5479, 0.9396], ["Be", 0.9281, 0.249, 0.8613], ["O", 0.1799, 0.4423, 0.9452], ["O", 0.3847, 0.8541, 0.4837], ["O", 0.3616, 0.2205, 0.8285], ["Be", 0.6898, 0.9334, 0.6932], ["Be", 0.5174, 0.3429, 0.903], ["Be", 0.6225, 0.6163, 0.5271], ["O", 0.921, 0.8978, 0.8902], ["Be", 0.9183, 0.6687, 0.6809], ["O", 0.1745, 0.6412, 0.7002], ["O", 0.6503, 0.4068, 0.706], ["Be", 0.3075, 0.3931, 0.9371], ["Be", 0.0795, 0.3338, 0.7724], ["O", 0.7718, 0.8665, 0.7279], ["Be", 0.6872, 0.2854, 0.871], ["O", 0.9937, 0.3143, 0.8152], ["Be", 0.5736, 0.9829, 0.5718], ["Be", 0.067, 0.3792, 0.8577], ["O", 0.184, 0.3459, 0.6803], ["Be", 0.9718, 0.7266, 0.6058], ["O", 0.5138, 0.5773, 0.7036], ["O", 0.3515, 0.7618, 0.7928], ["Be", 0.5983, 0.5278, 0.8563], ["Be", 0.8926, 0.0559, 0.6577], ["O", 0.5981, 0.7301, 0.5506], ["Ti", 0.336, 0.6045, 0.6905], ["O", 0.8911, 0.3694, 0.4864], ["O", 0.7042, 0.5962, 0.8347], ["Be", 0.8297, 0.6619, 0.8425], ["O", 0.553, 0.3083, 0.9526], ["Be", 0.4652, 0.8461, 0.6471], ["Be", 0.1205, 0.6242, 0.5354], ["O", 0.9087, 0.1781, 0.5381], ["O", 0.3131, 0.2742, 0.5136], ["O", 0.7856, 0.4726, 0.9443], ["Be", 0.7004, 0.8153, 0.5418], ["Be", 0.0099, 0.1926, 0.5771], ["O", 0.2054, 0.0638, 0.8705], ["O", 0.6233, 0.0544, 0.7179], ["O", 0.4013, 0.7156, 0.6535], ["O", 0.5151, 0.0189, 0.5248], ["Be", 0.676, 0.094, 0.6373], ["Be", 0.4809, 0.177, 0.5854], ["O", 0.1554, 0.6529, 0.9832], ["O", 0.9312, 0.6335, 0.8056], ["O", 0.9555, 0.8684, 0.7703], ["Be", 0.7371, 0.7333, 0.7211], ["O", 0.0933, 0.5215, 0.8566], ["O", 0.4636, 0.8858, 0.5935], ["O", 0.4993, 0.3121, 0.5689], ["O", 0.7613, 0.4553, 0.6294], ["Be", 0.1908, 0.2503, 0.7178], ["O", 0.2971, 0.6224, 0.8998], ["O", 0.9428, 0.7989, 0.9607], ["O", 0.8139, 0.4425, 0.7756], ["O", 0.0067, 0.5901, 0.509], ["O", 0.966, 0.1333, 0.8887], ["Be", 0.4979, 0.9561, 0.7054], ["Be", 0.2575, 0.3874, 0.641], ["O", 0.3076, 0.4626, 0.8243], ["O", 0.5763, 0.8667, 0.6784], ["O", 0.953, 0.3359, 0.9727], ["Be", 0.3072, 0.3522, 0.8534], ["O", 0.613, 0.6249, 0.4754], ["O", 0.5806, 0.1921, 0.8861], ["O", 0.6995, 0.9264, 0.5689], ["O", 0.1801, 0.1086, 0.7065], ["Be", 0.3474, 0.2583, 0.779], ["O", 0.9508, 0.3868, 0.6562], ["Be", 0.8601, 0.3341, 0.802], ["Be", 0.894, 0.4996, 0.6367], ["Be", 0.5652, 0.05, 0.8876], ["O", 0.4234, 0.483, 0.5097], ["O", 0.8603, 0.668, 0.8914], ["O", 0.0868, 0.7501, 0.8981], ["O", 0.3419, 0.5051, 0.7421], ["O", 0.9458, 0.6191, 0.6325], ["Be", 0.043, 0.1226, 0.7148], ["O", 0.6217, 0.6161, 0.9786], ["Be", 0.1423, 0.0116, 0.5514], ["O", 0.0314, 0.2598, 0.727], ["O", 0.9296, 0.1612, 0.6259], ["Ti", 0.7925, 0.9357, 0.8554], ["O", 0.1109, 0.1562, 0.9856], ["Be", 0.9452, 0.7656, 0.9066], ["O", 0.6167, 0.4041, 0.8762], ["Be", 0.2511, 0.455, 0.7775], ["Be", 0.0323, 0.4134, 0.9398], ["O", 0.0998, 0.9679, 0.9364], ["O", 0.5825, 0.0987, 0.6033], ["O", 0.1278, 0.1242, 0.5772], ["O", 0.3532, 0.3887, 0.9852], ["O", 0.1101, 0.483, 0.7696], ["Be", 0.8723, 0.5639, 0.9216], ["O", 0.1809, 0.2988, 0.8651], ["Be", 0.05, 0.3411, 0.6849], ["O", 0.724, 0.2005, 0.6675], ["Ti", 0.4965, 0.4308, 0.7396], ["O", 0.5577, 0.7674, 0.7972], ["Be", 0.7235, 0.153, 0.8005], ["Be", 0.3552, 0.7461, 0.9144], ["O", 0.7787, 0.8023, 0.8214], ["O", 0.8998, 0.8389, 0.5923], ["Be", 0.4749, 0.7616, 0.5684], ["Be", 0.8711, 0.574, 0.7618], ["Be", 0.8534, 0.3487, 0.9343], ["Be", 0.2378, 0.1835, 0.8516], ["Be", 0.1783, 0.8277, 0.5959], ["O", 0.7348, 0.6446, 0.7595], ["O", 0.2038, 0.8527, 0.7302], ["O", 0.4805, 0.5977, 0.8507], ["O", 0.7702, 0.9892, 0.6474], ["Be", 0.1212, 0.7716, 0.6886], ["O", 0.9555, 0.0272, 0.7007], ["Ti", 0.8285, 0.2867, 0.6356], ["Be", 0.8228, 0.8998, 0.7767], ["Be", 0.9987, 0.7522, 0.7877], ["O", 0.0319, 0.9485, 0.5244], ["Be", 0.8654, 0.1314, 0.9233], ["Be", 0.0859, 0.0679, 0.8957], ["O", 0.695, 0.2116, 0.5044], ["Be", 0.9384, 0.8897, 0.7188], ["O", 0.4422, 0.0306, 0.8688], ["O", 0.0348, 0.3364, 0.5623], ["O", 0.4602, 0.9586, 0.7555], ["Be", 0.7759, 0.1971, 0.5435], ["Be", 0.3571, 0.9779, 0.5815], ["O", 0.7451, 0.2788, 0.5835], ["O", 0.4407, 0.2835, 0.744], ["Be", 0.3115, 0.5858, 0.5389], ["O", 0.3599, 0.1147, 0.5881], ["Be", 0.9493, 0.9289, 0.9408], ["Be", 0.1567, 0.3965, 0.569], ["Be", 0.2286, 0.7729, 0.7733], ["O", 0.6681, 0.4949, 0.54], ["Be", 0.5545, 0.0522, 0.7642], ["Be", 0.9861, 0.8441, 0.5527], ["O", 0.7424, 0.2326, 0.7561], ["Be", 0.419, 0.5974, 0.617], ["O", 0.2346, 0.6732, 0.5062], ["O", 0.6759, 0.9754, 0.8897], ["Ti", 0.1339, 0.5986, 0.9066], ["O", 0.2371, 0.9231, 0.5678], ["Be", 0.7118, 0.3661, 0.7507], ["Be", 0.1601, 0.8591, 0.9092], ["Be", 0.3634, 0.5381, 0.8627], ["O", 0.7548, 0.6653, 0.6777], ["O", 0.9589, 0.3616, 0.8946], ["O", 0.3328, 0.5035, 0.6446], ["O", 0.7913, 0.2547, 0.8376], ["O", 0.3914, 0.6542, 0.5719], ["Be", 0.4566, 0.693, 0.8163], ["O", 0.7896, 0.7806, 0.5062], ["O", 0.9506, 0.5833, 0.7207], ["Be", 0.6952, 0.169, 0.716], ["O", 0.8629, 0.0282, 0.9575], ["Be", 0.6412, 0.2036, 0.9399], ["Be", 0.7039, 0.5284, 0.7897], ["O", 0.1468, 0.1134, 0.4855], ["O", 0.5971, 0.4416, 0.7844], ["Be", 0.4568, 0.8427, 0.7794]]}, "definitions": "The barrier for holes is the channel's valence edge less the insulator's, and that for electrons is the insulator's conduction edge less the channel's. By our own rule, the glass's valence edge passes over one filled level for every 20 anions, which in oxides usually puts it 0.2 to 0.7 eV under the highest, and with nitrogen can put it further. Its conduction edge passes over up to as many empty levels that are spread over fewer than ten atoms.", "run_times": ["r²SCAN and HSE06 on the channel's crystal in our DFT code (8 atoms): 44 s on 16 vCPUs (Intel Xeon).", "melt, quench and vibrations of the glass with PET-MAD, 6 runs (143 atoms): 4,485 to 5,767 s each on 4 vCPUs (AMD EPYC).", "r²SCAN relaxation of the glass in our DFT code, 6 runs (143 atoms): 129 to 551 s each on 16 vCPUs (AMD EPYC, Intel Xeon).", "levels of the glass in our DFT code, once with HSE06 and twice with dielectric-dependent PBE0, 6 runs (143 atoms): 207 to 788 s each on 16 vCPUs (AMD EPYC, Intel Xeon).", "melt and quench of the insulator on the channel with PET-MAD, 10 runs (278 atoms): 787 to 2,711 s each on 16 vCPUs (AMD EPYC, Intel Xeon).", "r²SCAN relaxation of the stack in our DFT code, 10 runs (278 atoms): 157 to 443 s each on 16 vCPUs (AMD EPYC, Intel Xeon)."]}